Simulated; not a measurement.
{"material": "I4/mmm TiAl₃(001) on C2/m Ni₃Sn₄(001)", "family": "joints between two conductors", "design": {"substrate": "Ni3Sn4", "film": "TiAl3", "fit": 1}, "method": "One abrupt interface between two stoichiometric slabs in vacuum, at 0 K, with the film strained to the substrate. Indices are on the axes of each space group's standard setting. Each crystal was relaxed beforehand in r²SCAN+rVV10 in VASP. The learned potential PET-MAD ranked its faces and endings, and with D3 chose the arrangement, and but for magnetic metals and some other magnets set the film's thinning and inner displacements and each slab's far face, which DFT holds as they are. r²SCAN+rVV10 in our DFT code (PAW, 480 eV, dipole correction) relaxed up to 6 Å on each side of the interface, and the same atoms of each slab alone, for up to three pairs of endings. The values are those of the pair with the highest work of separation less the cost of its two cuts, which is the potential's less what the bare slabs gain in DFT.", "check_against_measurements": {"summary": "The works were compared with published values for 30 pairs. The 6 pairs of solid elements, whose values rest on estimated surface energies, were 0.27 J/m² off (root mean square), but the 24 of a metal on a carbide, nitride or boride, mostly measured as liquid drops and then raised by 28% (the median by which the solid metals' calculated surface energies exceed their liquids' measured surface tensions), were 1.3 J/m² too high on average, and their differences hardly beat predicting none (1.15 against 1.26 J/m²). The work functions of 41 faces, nearly all of elements, were 0.31 eV off, and 0.11 eV too low on average. Works between other compounds, and the distance, are unchecked. About a fifth of the library was added after this comparison: most of its magnets, ordered alloys and semimetals, every crystal of over 24 atoms, and those with Pr, Nd or a noble gas.", "properties": {"work of separation": {"bar": "missed, with an error in a change of 1.18 J/m², against a bar of 0.45 and 1.44 for predicting no change", "least_change_taken_as_resolved": "1.45 J/m²"}, "contact potential": {"bar": "missed, with an error in a change of 0.41 eV, against a bar of 0.30 and 0.82 for predicting no change", "least_change_taken_as_resolved": "0.45 eV"}}}, "warnings": ["Nothing tests how far the two crystals would react in time, or whether this interface could be grown. Other faces, endings or oxygen contents can give very different values."], "substrate": {"formula": "Ni3Sn4", "space_group": "C2/m", "lattice_lengths_A": [12.135, 4.041, 5.201], "face": "(001)", "cells_in_the_ending": 1, "outer_planes_before_relaxing": "NiSn, Sn at 0.7 Å, Ni at 1.7 Å, Sn at 2.6 Å", "on_the_relaxed_bare_face": "each element's outermost atom lies at a depth of 0.0 Å for Sn and 0.1 Å for Ni", "bare_work_function_eV": 4.43}, "film": {"formula": "TiAl3", "space_group": "I4/mmm", "lattice_lengths_A": [3.816, 3.816, 8.548], "face": "(001)", "cells_in_the_ending": 1, "outer_planes_before_relaxing": "TiAl, Al₂ at 2.1 Å", "on_the_relaxed_bare_face": "each element's outermost atom lies at a depth of 0.0 Å for Al and 0.1 Å for Ti", "note": "The lattice lengths are the unstrained crystal's, and the bare levels the strained film's.", "bare_work_function_eV": 4.34}, "fit": "5 cells of TiAl₃(001) on 3 of Ni₃Sn₄(001), with [2-10] along [1-30], in 73.6 Å² and 123 atoms; the film is strained by +0.6% and +0.5% in the plane and −0.2% along its normal", "values": {"work_of_separation_J_per_m2": 2.81, "shortest_distance_across_A": 2.34, "contact_potential_eV": -0.09}, "standard_errors": {}, "definitions": {"work_of_separation_J_per_m2": "The energy to part the interface into two relaxed slabs, with the film still strained.", "shortest_distance_across_A": "The shortest distance between an atom of the substrate and one of the film.", "contact_potential_eV": "The film's work function less the substrate's, on the bare faces that join."}, "search": ["the learned potential PET-MAD, with D3's dispersion, relaxed 32 placings of 2 pairs of endings, and has a work of separation of 2.86 J/m² for this one", "Ni₃Sn₄ ends, before relaxing and in one cell of its face, in NiSn, Sn at 0.7 Å, Ni at 1.7 Å, Sn at 2.6 Å", "TiAl₃ ends, before relaxing and in one cell of its face, in TiAl, Al₂ at 2.1 Å"], "other_endings": ["in the same DFT with TiAl₃ ending in Al₂, TiAl at 2.1 Å, which ranks 0.58 J/m² behind: contact potential −0.18 eV and work of separation 2.26 J/m², with a bare work function of 4.25 eV for TiAl₃ and Al–Ni nearest across (its joined cell's furthest atom, of Ni, moved 0.40 Å)"], "bonding": "shortest distance across 2.34 Å (Al–Ni, the film's atom first); contacts within 1.17 times their covalent radii and 0.7 Å of both atoms' shortest: Al–Ni 5.4 per nm² at 2.34–2.81 Å, Ti–Sn 10.9 per nm² at 2.63–3.25 Å, Ti–Ni 5.4 per nm² at 2.67–2.92 Å, Al–Sn 5.4 per nm² at 2.79–3.02 Å", "structure": {"cell_A": [[-6.061, -6.068, 0.0], [6.061, -6.068, 0.0], [0.0, 0.0, 40.32]], "symbols": "Ni Sn Sn Ni Sn Sn Ni Ni Sn Sn Ni Sn Sn Ni Ni Sn Sn Ni Sn Sn Ni Ni Sn Sn Ni Sn Sn Ni Ni Sn Sn Ni Sn Sn Ni Ni Sn Sn Ni Sn Sn Ni Ni Sn Sn Ni Sn Sn Ni Ni Sn Sn Ni Sn Sn Ni Ni Sn Sn Ni Sn Sn Ni Al Al Ti Al Al Al Ti Al Al Al Ti Al Al Al Ti Al Al Al Ti Al Al Al Ti Al Al Al Ti Al Al Al Ti Al Al Al Ti Al Al Al Ti Al Al Al Ti Al Al Al Ti Al Al Al Ti Al Al Al Ti Al Al Al Ti Al", "substrate_atoms": 63, "positions_from_the_learned_potential_A": [[-2.02, -5.5, 7.38], [-0.0, -3.92, 7.29], [4.04, -7.1, 7.75], [-2.02, -3.33, 8.8], [-2.02, -5.7, 9.83], [-0.0, -2.87, 10.35], [4.04, -7.27, 10.52], [-0.0, -0.79, 12.15], [0.0, -5.15, 12.27], [-2.02, -2.36, 12.9], [-2.02, -4.7, 13.84], [0.0, -0.98, 14.78], [-0.0, -4.26, 15.41], [-2.02, -2.55, 15.53], [0.01, -2.15, 17.22], [4.06, -6.54, 17.24], [-1.99, -3.65, 17.98], [-2.05, -6.06, 18.73], [0.17, -2.26, 20.01], [-0.15, -5.61, 20.26], [-2.01, -3.61, 20.64], [2.02, -5.5, 7.38], [-2.02, -9.99, 7.29], [-4.04, -7.1, 7.75], [2.02, -3.33, 8.8], [2.02, -5.7, 9.83], [-2.02, -8.94, 10.35], [-4.04, -7.27, 10.52], [-2.02, -6.86, 12.15], [4.04, -5.15, 12.27], [2.02, -2.36, 12.9], [2.02, -4.7, 13.84], [-2.02, -7.05, 14.78], [4.04, -4.26, 15.41], [2.02, -2.55, 15.53], [-2.03, -8.26, 17.18], [-4.03, -6.54, 17.23], [1.99, -3.7, 17.9], [1.98, -6.05, 18.7], [-2.08, -8.45, 19.84], [4.09, -5.66, 20.14], [1.98, -4.14, 20.5], [-0.0, -11.57, 7.38], [2.02, -9.99, 7.29], [-0.0, -7.1, 7.75], [-0.0, -9.4, 8.8], [0.0, -11.77, 9.83], [2.02, -8.94, 10.35], [0.0, -7.27, 10.52], [2.02, -6.86, 12.15], [-4.04, -5.15, 12.27], [0.0, -8.43, 12.9], [0.0, -10.77, 13.84], [2.02, -7.05, 14.78], [-4.04, -4.26, 15.41], [0.0, -8.62, 15.53], [2.02, -8.24, 17.17], [-0.03, -6.55, 17.23], [0.0, -9.79, 17.9], [-5.98, -6.07, 18.81], [1.92, -8.27, 19.81], [-3.95, -5.35, 20.23], [-0.05, -9.95, 20.5], [-4.42, -4.5, 33.02], [-2.0, -3.28, 33.03], [2.25, -8.75, 30.99], [-2.6, -5.11, 30.93], [-1.99, -3.28, 28.85], [-4.42, -4.5, 28.85], [-2.6, -5.11, 26.73], [2.25, -8.75, 26.75], [-4.4, -4.53, 24.64], [-1.99, -3.27, 24.61], [-1.27, -7.54, 22.42], [-2.57, -5.13, 22.63], [-2.0, -9.35, 33.02], [0.43, -8.14, 33.03], [-1.39, -7.53, 30.99], [-0.18, -9.96, 30.93], [0.43, -8.14, 28.85], [-2.0, -9.35, 28.85], [-0.18, -9.96, 26.75], [-1.4, -7.53, 26.74], [-2.03, -9.31, 24.65], [0.45, -8.12, 24.65], [-5.2, -6.3, 22.46], [-0.22, -9.95, 22.82], [2.85, -6.93, 33.02], [5.27, -5.71, 33.03], [3.46, -5.11, 30.99], [-1.39, -1.47, 30.93], [5.28, -5.71, 28.85], [2.85, -6.92, 28.85], [-1.39, -1.47, 26.74], [3.45, -5.1, 26.74], [2.86, -6.94, 24.63], [5.25, -5.75, 24.65], [-0.12, -3.86, 22.46], [4.49, -7.59, 22.39], [-0.78, -5.71, 33.02], [1.64, -4.5, 33.03], [-0.18, -3.89, 30.99], [1.03, -6.32, 30.93], [1.64, -4.5, 28.85], [-0.78, -5.71, 28.85], [1.03, -6.32, 26.74], [-0.18, -3.89, 26.72], [-0.78, -5.72, 24.6], [1.64, -4.48, 24.62], [2.17, -8.89, 22.48], [1.15, -6.34, 22.6], [0.43, -2.07, 33.02], [-3.21, -6.92, 33.03], [-5.03, -6.32, 30.99], [2.25, -2.68, 30.93], [-3.21, -6.92, 28.85], [0.43, -2.07, 28.85], [2.24, -2.67, 26.73], [-5.03, -6.32, 26.73], [0.42, -2.06, 24.57], [-3.22, -6.94, 24.59], [3.47, -5.02, 22.61], [2.28, -2.59, 22.39]], "relaxed_positions_A": [[-2.02, -5.5, 7.38], [-0.0, -3.92, 7.29], [4.04, -7.1, 7.75], [-2.02, -3.33, 8.8], [-2.02, -5.7, 9.83], [-0.0, -2.87, 10.35], [4.04, -7.27, 10.52], [0.0, -0.79, 12.15], [0.0, -5.15, 12.27], [-2.02, -2.36, 12.9], [-2.02, -4.7, 13.84], [0.0, -0.98, 14.78], [0.0, -4.26, 15.41], [-2.02, -2.55, 15.53], [0.0, -2.14, 17.2], [4.05, -6.53, 17.24], [-1.99, -3.64, 18.0], [-2.05, -6.09, 18.74], [0.17, -2.26, 20.06], [-0.14, -5.63, 20.28], [-2.02, -3.65, 20.65], [2.02, -5.5, 7.38], [-2.02, -9.99, 7.29], [-4.04, -7.1, 7.75], [2.02, -3.33, 8.8], [2.02, -5.7, 9.83], [-2.02, -8.94, 10.35], [-4.04, -7.27, 10.52], [-2.02, -6.86, 12.15], [4.04, -5.15, 12.27], [2.02, -2.36, 12.9], [2.02, -4.7, 13.84], [-2.02, -7.05, 14.78], [4.04, -4.26, 15.41], [2.02, -2.55, 15.53], [-2.03, -8.25, 17.19], [-4.04, -6.52, 17.23], [1.98, -3.68, 17.93], [1.96, -6.06, 18.71], [-2.08, -8.46, 19.87], [4.07, -5.74, 20.17], [2.0, -4.12, 20.52], [-0.0, -11.57, 7.38], [2.02, -9.99, 7.29], [-0.0, -7.1, 7.75], [-0.0, -9.4, 8.8], [0.0, -11.77, 9.83], [2.02, -8.94, 10.35], [0.0, -7.27, 10.52], [2.02, -6.86, 12.15], [-4.04, -5.15, 12.27], [0.0, -8.43, 12.9], [0.0, -10.77, 13.84], [2.02, -7.05, 14.78], [-4.04, -4.26, 15.41], [0.0, -8.62, 15.53], [2.01, -8.24, 17.19], [-0.03, -6.53, 17.23], [-0.01, -9.79, 17.92], [-6.0, -6.1, 18.81], [1.89, -8.29, 19.83], [-3.95, -5.43, 20.26], [-0.06, -10.01, 20.52], [-4.42, -4.49, 33.08], [-2.0, -3.28, 33.08], [2.25, -8.74, 31.05], [-2.6, -5.1, 30.99], [-1.99, -3.28, 28.91], [-4.42, -4.49, 28.91], [-2.6, -5.1, 26.79], [2.26, -8.74, 26.8], [-4.39, -4.51, 24.69], [-1.98, -3.27, 24.67], [-1.28, -7.51, 22.43], [-2.57, -5.11, 22.67], [-1.99, -9.35, 33.08], [0.43, -8.13, 33.08], [-1.39, -7.53, 31.05], [-0.18, -9.96, 30.99], [0.43, -8.13, 28.91], [-1.99, -9.35, 28.91], [-0.18, -9.95, 26.79], [-1.39, -7.52, 26.79], [-2.04, -9.3, 24.69], [0.45, -8.11, 24.69], [-5.2, -6.3, 22.5], [-0.21, -9.94, 22.86], [2.85, -6.92, 33.08], [5.28, -5.71, 33.08], [3.46, -5.1, 31.05], [-1.39, -1.46, 30.99], [5.28, -5.71, 28.91], [2.85, -6.92, 28.91], [-1.38, -1.46, 26.79], [3.45, -5.1, 26.79], [2.87, -6.94, 24.7], [5.25, -5.75, 24.69], [-0.12, -3.87, 22.51], [4.52, -7.61, 22.45], [-0.78, -5.71, 33.08], [1.64, -4.49, 33.08], [-0.17, -3.89, 31.05], [1.04, -6.32, 30.99], [1.64, -4.49, 28.91], [-0.78, -5.71, 28.91], [1.03, -6.32, 26.79], [-0.17, -3.89, 26.77], [-0.78, -5.71, 24.66], [1.65, -4.47, 24.68], [2.18, -8.86, 22.5], [1.14, -6.31, 22.66], [0.43, -2.07, 33.08], [-3.21, -6.92, 33.08], [-5.02, -6.32, 31.05], [2.25, -2.67, 30.99], [-3.2, -6.92, 28.91], [0.43, -2.07, 28.91], [2.25, -2.67, 26.79], [-5.02, -6.32, 26.78], [0.43, -2.07, 24.63], [-3.22, -6.93, 24.65], [3.47, -5.03, 22.63], [2.27, -2.59, 22.42]], "largest_force_eV_per_A": 0.023}, "run_times": ["structure search with the learned potential PET-MAD and D3 (123 atoms): 184 s on 16 vCPUs (AMD EPYC).", "r²SCAN+rVV10 relaxation of a slab in our DFT code, 5 runs (60 to 123 atoms): 44 to 291 s each on 16 vCPUs (AMD EPYC).", "r²SCAN+rVV10 single point of a slab in our DFT code, 5 runs (60 to 123 atoms): 28 to 291 s each on 16 vCPUs (AMD EPYC)."]}